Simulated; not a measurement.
{"fragment": "RhO(hfac)", "formula": "RhC5HO3F6", "abbreviations": {"hfac": "hexafluoroacetylacetonate, C5HO2F6"}, "face": "Rh(111)", "about": "Part of a network of reactions for the thermal atomic layer deposition of Rh on itself. The slab was cut from the crystal at rev-vdW-DF2's lattice (a = 3.811 Å), and is 6.6 Å thick, with its lowest 50% of atoms held. In rev-vdW-DF2's tests of this slab with Cl, CO and an adatom, a finer k-mesh than the energies' moved an energy of adsorption by up to 0.01 eV (0.6%), a wider cell (where the site was the same) by 0.04 eV (2.1%), and more held layers by 0.06 eV (3.0%), where the percentages are of those energies' mean size. The clean slab has no moment in rev-vdW-DF2, but r²SCAN+rVV10 has a magnetic state that is 3 meV an atom lower, which isn't used.", "method": "Plane-wave PAW DFT. rev-vdW-DF2 made the structures and vibrations, from starts that learned potentials proposed, and r²SCAN+rVV10, optB88-vdW and RPBE are single points on those structures. optB88-vdW is close kin to rev-vdW-DF2, so their agreement shows little, and RPBE has no dispersion, so it binds large fragments too weakly. A star marks what is adsorbed. Each fragment is alone in its cell on a clean face, where a film that grows is crowded and rough. Energies are electronic, with no zero-point energy unless they say so. The slab is Rh100, with its lowest 50 atoms held, in a cell of 1.57 nm² by 25 Å, with a dipole correction. Its k-mesh is 2×2 shifted for structures and 3×3 for energies, which are extrapolated from a Gaussian smearing of 0.2 eV. Each energy had a search for lower electronic states. rev-vdW-DF2's also tested for a magnet, and the other methods have spin only where it found one. Free molecules and solids were relaxed in rev-vdW-DF2 too, in cells and meshes of their own, and each method has one cutoff for them and the slab. Atoms count as bonded within 1.22 times the sum of their covalent radii plus 0.1 Å, and hollows of different stacking aren't told apart. Wavenumbers are with the slab held still, so by the reduced mass the stretch of a bond to one of its atoms is too low, by up to about half where that atom is much the lighter.", "search": "The learned potential PET-MAD relaxed 112 starts, which were made by docking it at random sites. It then tried 96 changes to the lowest. Another learned potential relaxed 144 more starts. DFT relaxed 4 of the proposed structures.", "known_errors": ["Against 9 binding energies of H, O and small molecules on Ru, Rh and Ir, derived from measurements, the mean absolute error was 0.33 eV (29% of the mean size) in rev-vdW-DF2, 0.49 (43%) in r²SCAN+rVV10, 0.33 (29%) in optB88-vdW and 0.29 (25%) in RPBE. In rev-vdW-DF2, all of them were too strong. RPBE's error is mostly that of NH₃ and two alkanes, which it binds too weakly or not at all. In rev-vdW-DF2, 7 differences between them of over 0.2 eV (0.61 on average) were 25% off, and 100% had the right sign. So rev-vdW-DF2 missed our pass mark (0.2 eV and 25%, with differences under 50% off and 85% right in sign). Trends between faces are barely tested. No measured case had a halogen, a precursor or a large ligand, or was on Mo or a compound.", "In all 26 whole reactions that were checked against tabulated enthalpies (of metal halides, carbonyls and RuO₄), all four methods put the way from the gaseous precursor to the film too far uphill, by a mean 1.6 to 1.9 eV a molecule (47% to 57% of the mean size). Their spread doesn't show this error, and how it's shared among the steps is unknown.", "A random 75 early fragments were searched again, about three times as hard and from another seed. In rev-vdW-DF2 that found a state over 0.1 eV lower (3% of a mean formation energy) in 6 of them, by at most 0.8 eV. The larger ones among them had had about 50 to 65 starts on PET-MAD, where later ones have 112."], "first_starts_that_became_something_else_on_PET-MAD": {"RhO(CF3C(O)CC(CF3)O)* + H*": 1, "RhO(CF3C(O)CHC(CF)O)* + 2 F*": 1, "RhO* + hfac*": 1}, "formation_energy_eV": {"reaction": "Rh(solid) + 3 H2O(g) + 5 CH4(g) + 6 HF(g) → RhO(hfac)* + 15.5 H2(g)", "rev-vdW-DF2": 9.75, "r²SCAN+rVV10": 10.05, "optB88-vdW": 9.28, "RPBE": 13.43, "range": "4.15 eV, 39% of their mean size (0.77 eV without RPBE)", "signs": "agree"}, "in_rev-vdW-DF2": {"bonded": "Rh to 3 Rh; O to 2 Rh; C to 1 Rh (×2); O to 1 Rh", "bonds_to_the_slab_Å": {"Rh1–Rh(s)": [2.53, 2.59, 2.64], "O2–Rh(s)": [2.02, 2.06], "C5–Rh(s)": [2.17], "C7–Rh(s)": [2.17], "O8–Rh(s)": [2.09]}, "own_bonds_Å": {"Rh1–O2": 1.94, "Rh1–O3": 2.06, "O3–C4": 1.26, "C4–C5": 1.44, "C5–C7": 1.5, "Rh1–O8": 2.1, "C7–O8": 1.39, "C7–C9": 1.54, "C9–F10": 1.35, "C9–F11": 1.35, "C9–F12": 1.36, "C4–C13": 1.55, "C13–F14": 1.36, "C13–F15": 1.35, "C13–F16": 1.35}, "bader_charge_e": -1.03, "bader_charges_e": {"Rh1": 0.72, "O2": -0.76, "O3": -1.04, "C4": 0.82, "C5": -0.09, "C7": 0.47, "O8": -0.95, "C9": 1.74, "F10": -0.64, "F11": -0.64, "F12": -0.61, "C13": 1.77, "F14": -0.64, "F15": -0.63, "F16": -0.61}, "work_function_eV": {"clean": 5.42, "with_it": 5.64}, "d_band_centre_of_the_bonded_atoms_when_clean_eV": -1.77, "largest_move_of_a_slab_atom_Å": 0.17, "wavenumbers_cm-1": "36 47 49 60 65 66 91 121 139 158 176 185 201 238 258 274 302 337 367 383 421 435 472 482 495 498 505 554 572 615 659 685 727 774 827 898 966 1031 1057 1088 1100 1106 1128 1165 1204 1362 1467 3009", "poses_and_their_eV_above_it_on_the_structures_mesh": [["Rh to 3 Rh; O to 2 Rh; C to 1 Rh (×2); O to 1 Rh", 0.0], ["Rh to 3 Rh; O to 2 Rh; C to 1 Rh (×2)", 0.05], ["Rh to 3 Rh; O to 2 Rh; C to 1 Rh (×3)", 0.21]], "structure_Å": "Rh1 0.00 0.00 2.03; O2 1.89 -0.24 1.65; O3 -0.98 -1.42 3.16; C4 -2.18 -1.74 2.89; C5 -3.19 -0.98 2.19; H6 -4.20 -1.35 2.40; C7 -3.12 0.51 2.09; O8 -1.83 1.03 2.05; C9 -3.91 1.24 3.19; F10 -3.88 2.58 3.06; F11 -5.20 0.84 3.23; F12 -3.37 0.95 4.41; C13 -2.58 -3.09 3.52; F14 -3.80 -3.52 3.10; F15 -1.68 -4.05 3.24; F16 -2.64 -2.95 4.86; Rh(s) -0.04 -1.46 -0.03; Rh(s) -1.38 0.99 0.02; Rh(s) 1.42 0.97 0.10; Rh(s) 2.65 -1.40 0.14; Rh(s) -2.74 -1.46 0.12; Rh(s) -4.01 0.92 0.16"}, "run_times": ["a search for a fragment's poses with the learned potential PET-MAD (116 atoms): 1,026 s on 16 vCPUs (AMD EPYC).", "relaxations with a learned potential, and not DFT (116 atoms): 47 s on one shared H100.", "rev-vdW-DF2 relaxation of a slab, 5 runs (100 to 116 atoms): 59 to 1,039 s each on 16 vCPUs (AMD EPYC, Intel Xeon).", "rev-vdW-DF2 single point on a slab, with a search for lower electronic states, 4 runs (100 to 116 atoms): 37 to 1,559 s each on 16 vCPUs (AMD EPYC).", "r²SCAN+rVV10 single point on a slab, with a search for lower electronic states, 2 runs (100 to 116 atoms): 352 to 714 s each on 16 vCPUs (AMD EPYC).", "optB88-vdW single point on a slab, with a search for lower electronic states, 2 runs (100 to 116 atoms): 75 to 163 s each on 16 vCPUs (AMD EPYC).", "RPBE single point on a slab, with a search for lower electronic states, 2 runs (100 to 116 atoms): 57 to 111 s each on 16 vCPUs (AMD EPYC).", "rev-vdW-DF2 force constants of an adsorbate by finite differences in the DFT code, 3 runs (116 atoms): 1,230 to 2,975 s each on 16 vCPUs (AMD EPYC, Intel Xeon)."]}